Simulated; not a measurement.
{"formula": "CdZnS2", "space_group": "Pna2_1", "property": "point defect", "of": {"defect": "Pm on Cd's site"}, "method": {"name": "r²SCAN supercell at one k-point, searched from several starting structures in PBEsol, corrected for its size, and set against HSE06's band edges, with the 4f electrons of Pm held in the core, as many as Pm³⁺ has", "program": "VASP 6.6.1, with our DFT code for the band edges and the permittivity, and pydefect 0.10.1 for the correction", "known_error": "This sort of defect wasn't checked systematically, but donors' levels deeper than 0.1 eV were 0.4 eV from measured ones on average, and anion vacancies' 0.6 eV; any level at which the 4f shell of Pm gains or loses an electron is missing, and so is any charge that needs one; formation energies were 0.5 eV off for Schottky and Frenkel pairs, nearly all in halides, and a like calculation of neutral oxygen vacancies was 0.8 eV off."}, "notes": ["Charges from +1 to −1 were calculated, in a supercell of 48 atoms whose images lie 9.5 Å apart. There, at one mean-value k-point, away from Γ, VASP relaxed twelve defect structures with PBEsol, and then, with r²SCAN, the best at each charge that the defect held. A relaxation stops, often at its first step in the second functional, once it is predicted to gain under 4 meV more in the first or 8 meV in the second, and that gain is counted. One that runs out of steps may have up to 50 meV left. The size correction (after Kumagai and Oba) uses a static permittivity of 8.6 to 9.2 by axis.", "The 4f electrons of Pm are held in the core, so any band edge, level or trapping that they would bring is left out.", "The remaining notes are on the crystal's structure and ground state.", "The gap in r²SCAN is typically 20 to 30% too narrow, by our tests."], "caution": "Some of these results are doubtful; see the notes after them.", "values": {"host_band_gap_eV": 2.69, "stable_charges": [1, 0], "transition_levels": [{"charges": "+1/0", "above_valence_band_eV": 2.65, "below_conduction_band_eV": 0.03, "kind": "shallow donor"}], "formation_energy_with_fermi_level_at_valence_band_top_eV": {"+1": -0.73, "0": 1.92}, "formation_energy_with_fermi_level_in_mid_gap_eV": 0.61, "growth_for_these_energies": {"favours_the_defect": "most", "chemical_potentials_from_elements_at_0_K_eV": {"Pm": -3.56, "Cd": 0.0}, "in_equilibrium_with": ["the phases into which the crystal would decompose, in its place", "elemental Cd", "solid CdS from the Materials Project", "solid Pm₂S₃ (structure by analogy)"]}}, "structure": {"cell": {"a": 6.866, "b": 7.988, "c": 6.5}, "sites": [["Cd", "4a", 0.0876, 0.1235, 0], ["Zn", "4a", 0.0781, 0.6261, -0.0003], ["S", "4a", 0.0678, 0.6115, 0.6402], ["S", "4a", 0.097, 0.1386, 0.6083]], "relaxed_in": "r²SCAN", "starting_structure": "a calculated one from the Alexandria database"}, "ground_state": {"method": "r²SCAN", "program": "our DFT code", "energy_above_hull_meV_per_atom": 6, "magnetic_order": "none"}, "notes_on_the_results": {"notes": ["Aligned by the mean electrostatic potential, HSE06's valence-band top lies 0.42 eV below r²SCAN's, and its conduction-band bottom 0.19 eV above r²SCAN's, whose gap is 2.07 eV with the supercell's settings. Unless it is said below, a deep level stays put while those edges move, so its depth changes by that edge's shift.", "The level (+1/0) is shallow: no deeper state of its electron was found by a search that began in PBEsol, and a hydrogen-like model with a calculated band mass of 0.19 free-electron masses binds it by roughly 0.033 eV.", "At a charge of +1, it has 4 S at 2.66 to 2.72 Å, where Cd had 4 S at 2.54 Å.", "These energies put the crystal 6 meV per atom above its competing phases of other formulas, which is within the functional's error, so it is taken as level with them, which narrows the chemical potentials' range or fixes them.", "With the Fermi level at the valence-band top, the formation energy is 5.74 eV at a charge of −1. By these runs that charge is never stable, and in a larger cell the defect may not keep it.", "With the Fermi level less than 0.73 eV above the valence-band top its energy is below zero, so it would form until it had pushed the Fermi level back.", "Only the nearest neighbours are listed, so longer bonds may be left out. HSE06 often makes so wide a gap too narrow, by a few tenths of an eV or, in the widest, by over 2 eV, so levels may lie further from one edge or both than is given, and one just inside the true gap may be missed. The edges' error also passes into the formation energies of charged states, and of those with a shallow or localised carrier."]}, "run_times": {"this_property": ["Our DFT code, r²SCAN single point (16 atoms, 36 k-points): 22 s on 4 vCPUs (AMD EPYC).", "Our DFT code, HSE06 single point (16 atoms, 36 k-points): 91 s on 16 vCPUs (AMD EPYC).", "Our DFT code, r²SCAN single point with band energies (16 atoms, 54 k-points, bands at 4 k-points): 28 s on 4 vCPUs (AMD EPYC).", "Our DFT code, r²SCAN DFPT Γ-point phonons, permittivity and Born charges with their ground state (16 atoms, 48 k-points, 150-point k-mesh for the density and further k-points of its own for the field's response): 2.8 min on 16 vCPUs (AMD EPYC).", "pydefect, finite-size charge corrections, 13 runs: 1 to 3 s each on 4 vCPUs (AMD EPYC), summing to 27 s.", "Its runs, timed or not, include those on the perfect crystal, and any on an element, but not those behind its hull of competing phases."]}}